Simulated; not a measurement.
{"formula": "Sr2MgIn", "space_group": "P4/mmm", "property": "plasma frequency and Fermi velocity", "method": {"name": "r²SCAN", "program": "The DFT code and BoltzTraP2 26.3.1", "known_error": "In our tests on 28 metals, its plasma frequencies missed the measured ones by 13% in the median and were mostly too high, most of all in the magnets Fe and FeSn, at 1.7 and 2.6 times the measured."}, "notes": ["BoltzTraP2 interpolated the bands from 4608 irreducible k-points. The sums over the Fermi surface are at 300 K, without spin–orbit coupling. The plasma frequency is Drude's, unscreened. All electrons are taken to have one mean free path λ, which isn't calculated. Correlations that make electrons heavier are left out."], "structure": {"cell": {"a": 5.828, "c": 4.064}, "sites": [["Sr", "2e", 0, 0.5, 0.5], ["Mg", "1a", 0, 0, 0], ["In", "1c", 0.5, 0.5, 0]], "relaxed_in": "r²SCAN", "starting_structure": "a calculated one from the Alexandria database"}, "values": {"plasma_frequency_eV": 3.38, "rms_fermi_velocity_1e5_m_per_s": 5.56, "resistivity_times_mean_free_path_1e-16_ohm_m2": 26.5, "lowest_plasma_frequency_eV": 2.54, "highest_plasma_frequency_eV": 4.63, "resistivity_times_mean_free_path_along_best_axis_1e-16_ohm_m2": 16.1, "resistivity_times_mean_free_path_along_worst_axis_1e-16_ohm_m2": 39.2}, "ground_state": {"method": "r²SCAN", "program": "dft", "energy_above_hull_meV_per_atom": 39, "magnetic_order": "none"}, "notes_on_the_results": {"notes": ["The plasma frequency is 2.54 eV in the ab plane and 4.63 along c, with a root mean square of 3.38. On their own k-mesh, these sums have 0.49 states per eV and atom at the Fermi level.", "The resistivity times λ is 39.2 × 10⁻¹⁶ Ω m² in the ab plane and 16.1 along c, with a harmonic mean of 26.5.", "The remaining notes are on the crystal's structure and ground state.", "The crystal's relaxation began in space group Pmm2 with 4 atoms in the primitive cell, and ended within 0.03 Å of the higher symmetry of space group P4/mmm.", "The crystal lies 39 meV per atom above another structure of this formula, one built by analogy with a form of Ba₂MgIn, in space group Cmcm."]}, "run_times": {"this_property": ["r²SCAN single point with band energies, 6 runs (4 atoms, 350 k-points): from 14 s (bands at 246 k-points) to 28 s (bands at 320 k-points) on 4 vCPUs (Intel Xeon), summing to 2.0 min.", "r²SCAN single point with band energies, 4 runs (4 atoms, 350 k-points): from 6 s (bands at 612 k-points) to 15 s (bands at 2,304 k-points) on 16 vCPUs, summing to 44 s.", "BoltzTraP2, band interpolation and Boltzmann transport, 4 runs (4 atoms, 4 bands): from 9 s (246 irreducible k-points) to 26 s (1,676 irreducible k-points) on 4 vCPUs (AMD EPYC), summing to 58 s.", "BoltzTraP2, band interpolation and Boltzmann transport (4 atoms, 4 bands, 4,608 irreducible k-points): 75 s on 32 vCPUs (AMD EPYC).", "Together these used 64 vCPU-minutes."]}}